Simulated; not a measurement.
{"formula": "Rh2O3", "space_group": "R-3c", "property": "the paramagnet's gap, local moments and mass enhancement, from its d electrons' repulsion", "method": {"name": "DFT+DMFT, starting from the crystal as relaxed in r²SCAN", "program": "w2dynamics 1.1.5; Quantum ESPRESSO 7.5; TRIQS 4.0.2", "settings": {"double_counting": "following", "kelvin": 600, "anion_u": true}, "run_in": "r²SCAN+DMFT at 600 K", "by_quantity": ["band gap: r²SCAN+DMFT at 600 K, paramagnetic"], "in_general": "Dynamical mean-field theory solves open d shells' density–density repulsion by quantum Monte Carlo, without magnetic order, spin–orbit coupling or correlations between atoms. It starts from DFT, with a fixed U lowering anions' p levels. U is from linear response (±0.5 eV), and J 70% of the atom's. Gaps are mostly within 1 eV of measurement (Fe₂O₃'s is nearly doubled), γ within about threefold. Some Mott insulators stay metallic. Its bands are r²SCAN's, or PBEsol's if that loop fails, lets a d count run away or loses a high spin. In our tests its gaps on r²SCAN's and PBEsol's bands differed by up to about 0.8 eV, either way. On r²SCAN's its γ was lower in 9 of 10 metals, typically by 15%, and so further below measurement in 8. On r²SCAN's bands over a third of the high-spin oxides of Mn, Fe and Co didn't settle, and so got no values. On PBEsol's, the fluoride MnF₂'s gap is 2 to 4 eV too narrow. Quantum ESPRESSO gives the bands and U. TRIQS gives the orbitals and lattice sums, and w2dynamics the Monte Carlo, which TRIQS repeats. Our own scripts run the loop, fit the self-energy, and derive gaps, masses and γ.", "caveats": ["A broad band may give none, though it holds many states. The gap is found from a self-energy that is continued from imaginary frequencies, so gaps that differ by under about 0.4 eV may differ only by noise.", "Hund's coupling, the double counting and the use of a U on anions were chosen here to suit measured gaps, masses and heat capacities, perhaps including this crystal's."]}, "notes": ["DFT+DMFT of the paramagnet at 600 K, by w2dynamics and TRIQS on Quantum ESPRESSO's r²SCAN bands without spin (with a GGA's pseudopotentials). The p levels are lowered by a fixed U, from linear response in other compounds: 8 eV on O. The d shells have U from linear response in PBEsol and J at 70% of the free atom's: 5.0 and 0.67 eV for Rh."], "values": {"paramagnet's_state_by_DMFT_(insulator_semimetal_bad_metal_damped_metal_or_Fermi_liquid)": "insulator", "paramagnet's_gap_by_DMFT_in_eV": 2.2, "magnetic_ions'_share_of_the_states_at_the_poorer_edge_of_the_gap_by_DMFT_taken_as_0_if_there_is_no_gap_or_a_wide_band_sets_it_in_%": 0, "mass_enhancement_by_DMFT": null, "electronic_heat_capacity_coefficient_γ_by_DMFT_per_formula_unit_in_mJ/(mol_K²)": null, "paramagnet's_largest_lasting_local_moment_along_one_axis_by_DMFT_in_μB": 0, "largest_instantaneous_local_moment_along_one_axis_by_DMFT_in_μB": 1.01}, "structure": {"cell": {"a": 5.139, "c": 13.879}, "sites": [["Rh", "12c", 0, 0, 0.151], ["O", "18e", 0.2998, 0, 0.25]], "relaxed_in": "r²SCAN", "starting_structure": "a calculated one from the Materials Project"}, "notes_on_the_results": {"notes": ["The paramagnet is an insulator, with a gap of 2.2 eV, where the bands have a gap of 1.3 eV. In their nearest 0.5 eV, the main bodies of states are 76% Rh d on the filled side and 80% Rh d on the empty one.", "Rh's d shell holds 7.11 electrons with its share of the bonds (7.21 in the bands), and that number fluctuates by ±0.80. Electrons in each orbital, lowest level first (x lies along a, and z at right angles to a and b): t₂g 1.97 × 2; t₂g (dz²) 1.98; eg 0.59 × 2.", "Rh's moment is 1.01 μB at any instant, as a root mean square along one axis, and 0.00 μB of that lasts rather than being screened. Its d states peak at about −7.0, −2.0 and +1.4 eV from the middle of the gap. Peaks that lie over 1 eV away are rough, and may merge. A broad band may give none, though it holds many states. The gap is found from a self-energy that is continued from imaginary frequencies, so gaps that differ by under about 0.4 eV may differ only by noise."]}, "run_times": {"this_calculation": ["Quantum ESPRESSO, DFPT@PBEsol linear-response Hubbard U with its ground state (10 atoms, 1 perturbed atom, coarse k- and q-meshes): 4.7 min on 16 vCPUs (AMD EPYC)."]}}